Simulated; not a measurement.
{"material": "amorphous In₃₆Zn₃₅Ge₂₉ oxide", "family": "amorphous oxide semiconductors", "design": {"base": "Zn", "second": "In", "second_percent": 36, "third": "Ge", "third_percent": 29, "fourth": null, "fourth_percent": 0}, "nominal_atomic_percent": {"Ge": 11.74, "In": 14.57, "O": 59.51, "Zn": 14.17}, "method": "One cell of this glass, which learned potentials quenched from the melt and DFT then relaxed. One cell's values scatter about the glass's. Springs kept the hot anions from pairing. So fast a quench leaves more disorder than a real glass has, and the composition may really crystallise or unmix. VASP then calculated the cells in r²SCAN+rVV10 at one k-point, without spin. A cell counts as relaxed if no force is over 0.15 eV/Å. A learned potential proposes how the ions follow a strain or a field, and directions in which it slides are pinned. That can leave one cell's modulus a fifth too high. The moduli are Voigt's averages, an upper bound. Neighbours are counted within 1.32 times the cation's usual distance to its three nearest anions, and their means are over the cations. The mean bond length averages each kind of bond's median. The formation energy is from the elements' crystals and molecules, whose runs had their own cutoff and k-meshes, with no correction. The electrons' responses are plain r²SCAN's. ε∞ is from our DFT code, by perturbation theory on a 3×3×3 mesh, with the cells as VASP had relaxed them. The ions' part of κ is VASP's, with Born charges from a finite field at one k-point. The spectrum is VASP's, of independent electrons on a 3×3×3 mesh, with the empty bands raised by HSE06's shift. Tauc's line is fitted where α is 30,000 to 200,000 per cm, and no gap is given where it ends well below the cells' lowest transitions. The index is at 633 nm, from our DFT code's ε∞, with that spectrum's dispersion.", "check_against_measurements": {"summary": "Against measurements on dense films and bulk glasses of oxides and oxynitrides, this method's mean error, and its root-mean-square error in a change, were: density 1% low and 5% (45 cases); Young's modulus 18% low and 21% (29 cases); index 1% high and 3% (34 cases); dielectric constant κ 3% low and 37% (76 cases); Tauc gap 13% low and 23% (31 cases, and 1 with no value). Over amorphous materials of all sorts, they were 1% high and 2% for 50 bond lengths, and 1% high and 13% for 53 coordination numbers. No formation energy or thermal conductivity was compared. Those cases had ε∞ from VASP's finite field at one k-point, so the index and κ with our DFT code's ε∞ haven't been compared with measurements.", "properties": {"density": {"bar": "met", "least_change_taken_as_resolved": "12%"}, "Young's modulus": {"bar": "missed, with an error in a change of 21% (23% among films), against a bar of 11% and 64% for predicting no change", "least_change_taken_as_resolved": "26%"}, "refractive index": {"bar": "missed, with an error in a change of 4.1% among films, against a bar of 3.5% and 19% for predicting no change", "least_change_taken_as_resolved": "7%"}, "dielectric constant κ": {"bar": "missed, with an error in a change of 37% (45% among films), against a bar of 15% and 90% for predicting no change", "least_change_taken_as_resolved": "57%"}, "mean bond length": {"bar": "missed, with an error in a change of 2.7% among films, against a bar of 2% and 22% for predicting no change", "least_change_taken_as_resolved": "4%"}, "mean coordination number": {"bar": "missed, with an error in a change of 13% (15% among films), against a bar of 10% and 69% for predicting no change", "least_change_taken_as_resolved": "17%"}}}, "atoms_in_the_cell": {"Ge": 11, "In": 14, "O": 57, "Zn": 14}, "density_g_per_cm3": 5.965, "youngs_modulus_gpa": 92.861, "mean_coordination": 4.872, "mean_bond_length_angstrom": 2.015, "formation_energy_ev_per_atom": -1.727, "static_dielectric_constant": 13.614, "refractive_index": 2.05, "bulk_modulus_gpa": 83.159, "shear_modulus_gpa": 35.338, "electronic_dielectric_constant": 4.027, "hse06_gap_between_levels_at_gamma_ev": 2.841, "failures": [], "structure_from_the_learned_potential": {"cubic_cell_side_angstrom": 10.607, "positions_angstrom": {"Ge": [[2.279, 2.75, 8.807], [1.79, 7.299, 8.291], [0.763, 9.217, 2.646], [10.495, 1.994, 0.443], [10.196, 0.095, 5.295], [2.673, 4.456, 2.668], [8.389, 5.632, 4.181], [6.27, 1.886, 8.563], [10.004, 2.607, 8.121], [3.791, 5.803, 5.186], [4.651, 1.295, 3.381]], "In": [[7.333, 7.545, 6.246], [4.987, 3.589, 0.054], [8.777, 10.184, 7.695], [5.404, 9.666, 1.16], [3.439, 7.233, 0.643], [1.752, 1.657, 4.186], [6.211, 4.165, 2.964], [2.54, 0.147, 0.628], [7.669, 4.999, 7.672], [2.224, 0.067, 7.503], [5.835, 10.365, 5.866], [0.055, 7.242, 5.541], [8.288, 8.926, 3.167], [5.024, 8.631, 8.565]], "O": [[10.459, 1.859, 4.963], [6.276, 1.953, 3.474], [7.28, 5.509, 5.612], [4.421, 10.43, 4.324], [9.481, 2.159, 1.862], [0.8, 3.648, 8.262], [3.892, 9.32, 10.344], [1.348, 2.952, 0.122], [9.368, 2.688, 9.815], [1.354, 8.129, 3.93], [1.427, 3.215, 2.815], [10.447, 0.96, 7.741], [2.41, 1.061, 9.37], [1.707, 6.762, 6.653], [3.696, 2.407, 4.379], [6.353, 3.673, 8.685], [6.852, 9.246, 7.326], [10.036, 9.22, 6.291], [6.627, 8.792, 4.487], [5.023, 5.493, 3.947], [10.04, 4.891, 1.235], [4.091, 9.752, 7.09], [4.334, 0.832, 1.716], [1.568, 10.522, 5.468], [1.673, 8.687, 1.071], [2.101, 5.722, 1.505], [7.365, 6.069, 2.79], [10.199, 5.505, 4.008], [4.12, 7.519, 5.281], [8.244, 3.764, 3.898], [4.16, 3.73, 2.041], [4.587, 8.083, 2.168], [8.194, 5.683, 9.679], [2.423, 5.205, 4.255], [8.368, 0.526, 5.685], [8.772, 3.278, 7.092], [0.29, 0.314, 0.357], [5.805, 1.685, 6.834], [1.811, 0.107, 2.676], [3.413, 7.059, 8.942], [9.98, 10.12, 3.598], [9.229, 8.94, 9.407], [2.698, 2.146, 7.139], [9.113, 6.673, 7.184], [3.376, 4.016, 9.312], [8.795, 7.439, 4.597], [9.935, 8.227, 1.935], [7.408, 10.296, 1.665], [7.596, 0.778, 8.986], [6.894, 3.369, 1.116], [1.401, 8.996, 8.531], [6.446, 8.57, 10.218], [4.16, 4.76, 6.536], [5.005, 5.761, 0.079], [6.069, 6.653, 7.997], [0.725, 6.526, 9.494], [5.157, 1.624, 9.866]], "Zn": [[8.509, 2.442, 5.295], [5.552, 7.351, 3.623], [4.26, 2.838, 6.28], [4.47, 5.441, 8.352], [0.026, 6.433, 2.225], [2.955, 9.019, 4.818], [8.431, 4.283, 0.376], [6.594, 6.635, 10.129], [0.948, 4.872, 10.556], [10.122, 3.708, 2.94], [7.597, 1.662, 1.966], [0.351, 9.087, 10.241], [7.895, 9.897, 10.39], [9.459, 7.016, 9.045]]}}, "structure_relaxed_by_dft": {"cubic_cell_side_angstrom": 10.563, "positions_angstrom": {"Ge": [[2.254, 2.734, 8.759], [1.819, 7.242, 8.233], [0.735, 9.192, 2.593], [10.442, 1.966, 0.45], [10.143, 0.097, 5.263], [2.694, 4.444, 2.712], [8.346, 5.62, 4.151], [6.248, 1.863, 8.523], [9.943, 2.591, 8.078], [3.703, 5.821, 5.217], [4.616, 1.328, 3.357]], "In": [[7.296, 7.516, 6.21], [4.965, 3.549, 0.067], [8.751, 10.111, 7.66], [5.381, 9.636, 1.177], [3.424, 7.204, 0.645], [1.735, 1.665, 4.183], [6.157, 4.161, 2.975], [2.54, 0.162, 0.615], [7.618, 4.983, 7.644], [2.248, 0.057, 7.433], [5.832, 10.334, 5.816], [0.069, 7.177, 5.507], [8.245, 8.887, 3.141], [5.036, 8.611, 8.542]], "O": [[10.391, 1.877, 4.941], [6.252, 1.954, 3.504], [7.207, 5.483, 5.572], [4.392, 10.407, 4.289], [9.45, 2.151, 1.88], [0.78, 3.645, 8.21], [3.884, 9.285, 10.302], [1.35, 2.909, 0.115], [9.317, 2.67, 9.778], [1.327, 8.064, 3.862], [1.441, 3.195, 2.793], [10.404, 0.945, 7.689], [2.376, 1.032, 9.306], [1.742, 6.662, 6.598], [3.669, 2.438, 4.37], [6.3, 3.658, 8.658], [6.833, 9.209, 7.298], [9.991, 9.154, 6.24], [6.585, 8.761, 4.457], [4.88, 5.46, 3.901], [10.021, 4.892, 1.251], [4.128, 9.749, 7.076], [4.327, 0.868, 1.687], [1.553, 10.471, 5.416], [1.669, 8.634, 1.048], [2.111, 5.708, 1.541], [7.278, 6.077, 2.78], [10.162, 5.473, 4.019], [4.088, 7.53, 5.262], [8.187, 3.761, 3.858], [4.149, 3.672, 2.043], [4.516, 8.08, 2.196], [8.172, 5.644, 9.64], [2.34, 5.176, 4.296], [8.304, 0.509, 5.642], [8.7, 3.26, 7.053], [0.263, 0.275, 0.376], [5.806, 1.697, 6.78], [1.827, 0.103, 2.664], [3.434, 7.032, 8.908], [9.934, 10.09, 3.56], [9.198, 8.884, 9.362], [2.684, 2.15, 7.084], [9.092, 6.617, 7.134], [3.344, 4.0, 9.301], [8.753, 7.412, 4.567], [9.869, 8.179, 1.904], [7.378, 10.272, 1.677], [7.586, 0.767, 8.949], [6.858, 3.362, 1.127], [1.403, 8.938, 8.432], [6.437, 8.539, 10.22], [4.155, 4.771, 6.542], [4.989, 5.728, 0.107], [6.069, 6.637, 7.97], [0.758, 6.49, 9.457], [5.118, 1.582, 9.816]], "Zn": [[8.427, 2.431, 5.258], [5.519, 7.299, 3.604], [4.259, 2.858, 6.256], [4.49, 5.406, 8.368], [0.14, 6.42, 2.249], [2.949, 9.006, 4.66], [8.408, 4.277, 0.413], [6.588, 6.61, 10.134], [0.968, 4.84, 10.527], [10.103, 3.696, 2.957], [7.57, 1.673, 1.986], [0.377, 9.024, 10.158], [7.903, 9.858, 10.381], [9.444, 6.96, 9.005]]}}, "run_times": ["r²SCAN response to a field in our DFT code, 4 runs (96 to 101 atoms): 26 to 28 s each on one H100."]}